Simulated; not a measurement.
{"property": "core-level binding energies and their shifts (XPS)", "surface": "4H-SiC(0001), with one OH on each top Si atom", "species": "HfI4 (hafnium tetraiodide), adsorbed whole. Its Hf is bonded to 3 O of the surface. It accepts 4 hydrogen bonds.", "structure_from": "r²SCAN+rVV10 in our DFT code relaxed it, after a search with a learned potential. It's the lowest structure found in which the adsorbate stays whole, and its reactions, which may lead lower, weren't searched for. In that functional it lies at -0.77 eV from the clean slab and the free adsorbate.", "series": ["Core levels after adsorption of compounds of Hf on 4H-SiC(0001), with one OH on each top Si atom, changing the ligands"], "slab": "The slab was cut from the bulk crystal, with 4 bilayers and an H-capped back. The lowest bilayer and its H are held. The best arrangements from annealing with the learned potential PET-MAD-S were at most 0.01 eV lower in DFT. Here its cell has 48 C, 48 Si, 24 H, 12 O, Hf and 4 I in all, on 0.98 nm², which makes 1.02 of the added species per nm². The full, ordered layer is an idealised ending. It ends on a hexagonally stacked bilayer, which is one of this polytype's two sorts of terrace.", "definition": "A binding energy is the energy that takes one electron out of that atom's core shell, with the other electrons relaxed and the nuclei held, as in the main line of an X-ray photoelectron spectrum (XPS). It counts from the clean face's vacuum level, with the substrate's own lines held where they are on the clean face, as spectra are aligned in practice. A measured spectrum counts from the sample's Fermi level, and so lies several eV lower, so it's the distances between the lines here, the substrate's included, that compare with one. A shift is this line less the other, so that a positive one is a higher binding energy. Its initial-state part is the change in the depth of the shell's Kohn–Sham level without a hole, and its final-state part is the rest, which is negative where the hole is better screened. Satellites, multiplets and vibrations are left out.", "method": "Plane-wave PAW DFT in VASP 6.6.1, in r²SCAN, HSE06 and PBEsol, all on that one structure, with a cutoff of 450 eV, real-space projectors, Gaussian smearing of 0.05 eV, the Γ point, and the Coulomb kernel cut off across the vacuum. The PAW files are C, Si_GW, H, O, Hf_sv_GW and I. Each energy is the difference of two self-consistent total energies, with and without the hole (ΔSCF). The hole is spherical and has no spin, and the rest of the core is frozen. The runs have no spin. The electron leaves the slab. Our own classical correction turns the thin slab, with a hole in every cell, into a thick solid with one hole. It treats the hole as a charge in a layered dielectric (after Komsa and Pasquarello, Phys. Rev. Lett. 110, 095505, 2013), whose permittivity is the slab's own answer to a field in r²SCAN. With a hole the bands' fillings are held, with few or no empty bands, so VASP's warnings of too few bands and of their order are expected. The energy is minimised until a step gains under 3 meV, or for at most 16 steps (twice, if those still gain over 30), in PBEsol from the ground state's orbitals, and then in each other functional from the last one's. That aims at the state which grows out of the ground state, though where the hole pulls an empty level down, electrons can drift into it. Charges are Bader's, from critic2, and count the hole's own. They're only a rough guide to a shift, since a hole makes its atom's basin swell, and the border between two atoms of one element moves easily. So a species' gain of Bader electrons overstates what the hole draws from the slab, most of all where its atom is bonded to the surface. A bond here is a distance within about 0.4 Å of the sum of two covalent radii.", "scale": "The calculation gives only differences, so each functional is made to match one measured line of each element, which no shift depends on: Hf 4f7/2 at 14.2 eV from the Fermi level in hafnium (as given by the X-Ray Data Booklet), with HSE06 made to match r²SCAN on HfCl4 gas instead; I 3d5/2 at 627.56 eV in HI gas (as given by Beach, 1985); O 1s at 539.9 eV in H2O gas (as given by Ozaki et al., 2016); C 1s at 290.84 eV in CH4 gas (as given by Wang and Chong, 2025); Si 2p3/2 at 107.1 eV in SiH4 gas (our estimate from the 107.3 eV that Ozaki et al., 2016 give for Si 2p, which we take for the doublet's centre). ", "known_errors": "Our lab check was on bare and ended faces of Si, Ge, diamond and SiC, small organic molecules on Si and Ge, and bare III–V faces. r²SCAN missed 31 measured shifts between two lines of one element in one sample by 0.12 eV on average, or 25% of their mean size (HSE06 by 0.12 eV and PBEsol by 0.14 eV), and by 0.6 at most, and had the right sign in 24 of the 25 of 0.2 eV or more. It missed 6 distances between lines of unlike elements by 0.17 eV on average, or 0.06% (HSE06 by 0.16 eV and PBEsol by 0.24 eV), and by 0.3 at most. In a change of those from one species or surface to another it missed by 0.23 eV, or 25% of the changes' mean size. That met our own marks. It had no case like this one, with such a species on this sort of substrate, so these values' errors may be larger. A transition metal's own line in a compound is less sure: r²SCAN missed 6 measured shifts of Ti, Cr, Fe and Co between gases by 0.45 eV on average, or 18% (HSE06 by 0.30 eV). The scale of Hf is set in a metallic crystal, and carries over to other materials less well. On such scales r²SCAN's binding energies of gases were off from measurements by -0.1 to +0.1 eV for Sn, -1.2 to -0.3 eV for Ti, -1.1 to -0.3 eV for Cr, +0.3 to +0.4 eV for Fe and +0.2 to +0.9 eV for Co (at most 0.3%), and no other element was tested. A distance between such a line and another element's has that error too, and shifts between like compounds should be surer. On the molecules by which we chose the PAW files, r²SCAN's shifts differed on average from those of all-electron PySCF, whose whole core relaxes, by 0.04 eV for Hf (2%; 3 molecules; 0.25 eV in the final-state part alone), 0.05 eV for I (1%; 3 molecules; 0.32 eV in the final-state part alone), 0.03 eV for O (2%; 8 molecules; 0.05 eV in the final-state part alone), 0.05 eV for C (1%; 10 molecules; 0.03 eV in the final-state part alone) and 0.18 eV for Si (7%; 6 molecules; 0.11 eV in the final-state part alone). In tests on a few insulators and semiconductors, a line moved by 0.03 eV on average and 0.16 at most with the holes twice as far apart, at the same coverage (21 holes, in PBEsol); by 0.03 eV on average and 0.10 at most with a thicker slab (9 holes, in PBEsol); by 0.01 eV on average and 0.08 at most with a finer k-mesh (15 holes, in PBEsol); by 0.03 eV on average and 0.13 at most with a cutoff of 600 eV and exact projectors (9 holes, in r²SCAN). Between our thin slabs of one compound, the distance of the substrate's own lines from each other varies by up to about 0.4 eV (0.7 in SrTiO₃). No shift of a surface species from a free molecule was checked against measurements, and such a one also has the error of the face's vacuum level. The lines are for this coverage, and include the field of the species in the other cells. In three PBEsol tests outside metals, a quarter of the coverage moved a line by 0.14 to 0.37 eV, or 14 to 27% of the species' change to the vacuum level. A line also depends on its structure: bonds 0.02 Å shorter moved one molecule's Hf 4f by 0.22 eV.", "substrate": {"about": "Its own lines are of a hole on one atom near the clean slab's middle, which is only 6 Å under its outermost atoms, moved by their initial-state shifts to the mean of that element's atoms there.", "binding_energy_eV": {"Si 2p3/2": {"r²SCAN": 105.33, "HSE06": 105.47, "PBEsol": 105.29}, "C 1s": {"r²SCAN": 287.65, "HSE06": 287.85, "PBEsol": 287.87}}, "electronic_permittivity_in_the_slab's_middle_in_r²SCAN": 6.6, "change_of_the_vacuum_level_from_the_clean_face's_in_r²SCAN_eV": 1.85}, "lines": [{"line": "Hf 4f7/2", "atom": "Hf1", "which_is": "Hf in HfI4, bonded to 4 I, and to 3 O of the surface", "atoms_like_it_with_itself": 1, "bond_lengths_ang": {"I": [2.79, 2.85, 2.89, 2.94], "surface O": [2.29, 2.3, 2.4]}, "height_over_the_clean_face's_outermost_heavy_atom_ang": 1.7, "binding_energy_eV": {"r²SCAN": 21.68, "HSE06": 21.73, "PBEsol": 21.33}, "shifts": [{"from": "free HfI4's Hf bonded to 4 I", "eV": {"r²SCAN": -1.61, "HSE06": -1.6, "PBEsol": -1.63}, "initial-state_part_in_r²SCAN_eV": -0.63, "final-state_part_in_r²SCAN_eV": -0.98}], "in_r²SCAN": {"bader_charge_without_and_with_the_hole_e": [2.24, 2.04], "species'_gain_of_bader_electrons_with_the_hole": 0.25, "correction_for_the_hole's_images_already_included_eV": 3.89}}, {"line": "I 3d5/2", "atom": "I2", "which_is": "I in HfI4, bonded to Hf", "atoms_like_it_with_itself": 4, "bond_lengths_ang": {"Hf": [2.79]}, "height_over_the_clean_face's_outermost_heavy_atom_ang": 3.0, "binding_energy_eV": {"r²SCAN": 623.18, "HSE06": 623.21, "PBEsol": 623.3}, "shifts": [{"from": "free HfI4's I bonded to Hf", "eV": {"r²SCAN": -3.12, "HSE06": -3.14, "PBEsol": -3.02}, "initial-state_part_in_r²SCAN_eV": -2.06, "final-state_part_in_r²SCAN_eV": -1.06}], "in_r²SCAN": {"bader_charge_without_and_with_the_hole_e": [-0.52, 0.11], "species'_gain_of_bader_electrons_with_the_hole": 0.16, "range_of_the_like_atoms'_initial-state_shifts_from_this_one_eV": [-0.05, 0.05], "correction_for_the_hole's_images_already_included_eV": 3.94}}, {"line": "O 1s", "atom": "O3", "which_is": "surface O bonded to H and Si, and to Hf of the species", "atoms_like_it_with_itself": 3, "bond_lengths_ang": {"H": [0.98], "Si": [1.7], "species Hf": [2.3]}, "hydrogen_bonds": ["donated to O, 2.19 Å from the H"], "height_over_the_clean_face's_outermost_heavy_atom_ang": 0.0, "binding_energy_eV": {"r²SCAN": 537.27, "HSE06": 537.27, "PBEsol": 537.18}, "in_r²SCAN": {"bader_charge_without_and_with_the_hole_e": [-1.48, -0.92], "range_of_the_like_atoms'_initial-state_shifts_from_this_one_eV": [-0.09, 0.07], "correction_for_the_hole's_images_already_included_eV": 3.62}}], "agreement_of_the_functionals": {"shifts_whose_sign_they_agree_on": 2, "shifts_whose_sign_they_disagree_on": 0, "their_mean_span": "0.07 eV, or 3% of the shifts' mean size"}, "clean_face's_top_atoms'_binding_energies_in_r²SCAN_eV": ["O bonded to H and Si, 0.0 Å deep: 536.83"], "structure": {"about": "In Å, with z along the outward normal. The atoms with lines are numbered, and the rest of the species and the slab's nearest atoms follow.", "cell_ang": [[10.652, 0.0, 0.0], [-5.326, 9.225, 0.0], [0.0, 0.0, 24.0]], "atoms": ["Hf1 0.00 0.00 0.00", "I2 -1.03 -2.27 1.27", "O3 -1.56 -0.06 -1.68", "I 1.26 2.31 1.22", "I -2.28 1.25 1.17", "I 2.50 -1.18 0.99", "H -2.40 0.21 -1.24", "Si -1.68 -0.09 -3.37", "O 0.96 1.20 -1.71", "H 3.34 -0.25 -0.99", "H 1.37 1.90 -1.15", "O 0.72 -1.55 -1.69", "H -2.20 2.88 -1.08", "H 0.57 -2.42 -1.27", "H 3.16 -2.99 -1.04", "C 0.08 -0.10 -3.98", "H -2.34 -2.88 -1.22", "C -2.57 1.45 -3.96", "C -2.57 -1.62 -3.96", "O -4.18 1.40 -1.73", "O -4.16 -1.68 -1.71", "O -1.47 3.01 -1.71", "O -1.60 -3.22 -1.75", "H 0.34 4.26 -1.20", "O 3.95 -0.01 -1.72", "H -2.25 -5.65 -1.24", "Si 0.98 1.42 -3.39", "Si 0.94 -1.64 -3.36", "Si -1.68 2.98 -3.33", "Si -1.70 -3.18 -3.37"]}, "run_times": ["the ground state of a slab in VASP, in PBEsol and then r²SCAN and then HSE06, with its answer to a field (137 atoms): 1,234 s on 16 vCPUs (AMD EPYC).", "a core hole of a slab in VASP, in PBEsol and then r²SCAN and then HSE06, 3 runs (137 atoms): 668 to 922 s each on 16 vCPUs (AMD EPYC)."]}